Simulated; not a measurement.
{"formula": "La4ZnSn8", "space_group": "Pmm2", "property": "plasma frequency and Fermi velocity", "method": {"name": "r²SCAN", "program": "The DFT code and BoltzTraP2 26.3.1", "known_error": "In our tests on 28 metals, its plasma frequencies missed the measured ones by 13% in the median and were mostly too high, most of all in the magnets Fe and FeSn, at 1.7 and 2.6 times the measured."}, "notes": ["BoltzTraP2 interpolated the bands from 13050 irreducible k-points. The sums over the Fermi surface are at 300 K, without spin–orbit coupling. The plasma frequency is Drude's, unscreened. All electrons are taken to have one mean free path λ, which isn't calculated. Correlations that make electrons heavier are left out."], "structure": {"cell": {"a": 4.447, "b": 4.58, "c": 18.405}, "sites": [["La", "1a", 0, 0, 0], ["La", "1b", 0, 0.5, 0.4894], ["La", "1c", 0.5, 0, 0.2062], ["La", "1d", 0.5, 0.5, 0.7022], ["Zn", "1a", 0, 0, 0.772], ["Sn", "1a", 0, 0, 0.3524], ["Sn", "1a", 0, 0, 0.6321], ["Sn", "1b", 0, 0.5, 0.1564], ["Sn", "1b", 0, 0.5, 0.8584], ["Sn", "1c", 0.5, 0, 0.5318], ["Sn", "1c", 0.5, 0, 0.8588], ["Sn", "1d", 0.5, 0.5, 0.0539], ["Sn", "1d", 0.5, 0.5, 0.3433]], "relaxed_in": "r²SCAN", "starting_structure": "a calculated one from the Alexandria database"}, "values": {"plasma_frequency_eV": 3.0, "rms_fermi_velocity_1e5_m_per_s": 5.4, "resistivity_times_mean_free_path_1e-16_ohm_m2": 32.1, "lowest_plasma_frequency_eV": 1.36, "highest_plasma_frequency_eV": 3.85, "resistivity_times_mean_free_path_along_best_axis_1e-16_ohm_m2": 20.1, "resistivity_times_mean_free_path_along_worst_axis_1e-16_ohm_m2": 109}, "ground_state": {"method": "r²SCAN", "program": "dft", "energy_above_hull_meV_per_atom": 14, "magnetic_order": "none"}, "notes_on_the_results": {"notes": ["The plasma frequency is 3.85 eV along a, 3.22 along b and 1.36 along c, with a root mean square of 3.00. On their own k-mesh, these sums have 0.34 states per eV and atom at the Fermi level.", "The resistivity times λ is 20.1 × 10⁻¹⁶ Ω m² along a, 29.0 along b and 109 along c, with a harmonic mean of 32.1."]}, "run_times": {"this_property": ["r²SCAN single point with band energies, 21 runs (13 atoms, 140 k-points): from 21 s (bands at 52 k-points) to 5.8 min (bands at 1,582 k-points) on 16 vCPUs, summing to 49 min.", "BoltzTraP2, band interpolation and Boltzmann transport, 5 runs (13 atoms): from 4 s (9 bands, 52 irreducible k-points) to 23 s (9 bands, 1,740 irreducible k-points) on 4 vCPUs (AMD EPYC), summing to 43 s.", "BoltzTraP2, band interpolation and Boltzmann transport, 2 runs (13 atoms, 9 bands): 99 s (4,746 irreducible k-points) and 11 min (13,050 irreducible k-points) on 32 vCPUs.", "Together these used 20 vCPU-hours."]}}